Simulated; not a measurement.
{"formula": "Sr2InAl7", "space_group": "P-4m2", "property": "orbital make-up of the electronic states", "method": {"name": "r²SCAN, with Löwdin's projections of the states", "program": "our DFT code", "known_error": "In our tests on 61 crystals, our DFT code and VASP agreed within 0.05 eV on a centre and 1 point on a share nine times in ten, but another choice of orbitals often changes a share by 10 to 60% of itself, and typically moves a centre by 0.1 eV, or by 0.3 for an early metal's d and 0.7 for a metal's p."}, "notes": ["Our DFT code projects the states on free atoms' orbitals, made orthogonal by Löwdin's method, and our own script averages over energy, so counts and shares are approximate.", "A shell's centre is the mean energy of the middle 80% of its filled states, over all its element's atoms, and its marks are the means around their 10% and 90% points. Its count includes its share of the bonds, so a formally empty shell has one too.", "Energies are from the Fermi level, and states are counted down to −17 eV. A shell may have gaps between its marks, so its centre is a mean and needn't be a level. Weight in a distant band can pull a mark far out, and the centre too.", "Densities of states are of both spins, and are converged to about 5%, except beside narrow peaks and in dips. Those at the Fermi level are averaged over about 0.1 eV, so beside a steep edge they take in its tail.", "The rest of the states lies in shells that aren't named, such as most elements' outer s, or in no orbital, as between the atoms. Most metals' empty p shells aren't projected on, so their neighbours' counts and shares take in part of that weight.", "The empty d shell of Sr is projected on for the shares, and not for the counts.", "The d shell of Sr is wide enough to take in part of the neighbours' states, so its weight at the Fermi level can be too high.", "These states are calculated without spin–orbit coupling, which would split In 5p."], "values": {"filled_shells": {"In 5s": {"electrons_per_atom": 1.0, "centre_eV": -6.3, "lower_mark_eV": -9.2, "upper_mark_eV": -1.9}, "In 5p": {"electrons_per_atom": 2.3, "centre_eV": -3.54, "lower_mark_eV": -7.4, "upper_mark_eV": -1.0}, "Al 3p": {"electrons_per_atom": 2.4, "centre_eV": -3.13, "lower_mark_eV": -7.0, "upper_mark_eV": -0.9}}, "states_at_the_fermi_level_per_eV_per_atom": 0.2, "mean_states_per_eV_per_atom_in_ranges_from_the_fermi_level": {"−1.5 to 0 eV": 0.32, "−0.3 to 0 eV": 0.21, "0 to 0.3 eV": 0.23, "0 to 1.5 eV": 0.43}, "shares_at_the_fermi_level_percent": {"Al 3p": 56, "Sr 4d": 15, "In 5p": 6, "In 5s": 3, "the rest": 20}, "states_at_the_fermi_level_per_eV_per_atom_of_its_element": {"Sr 4d": 0.15, "In 5s": 0.066, "In 5p": 0.11, "Al 3p": 0.16}}, "structure": {"cell": {"a": 4.525, "c": 11.252}, "sites": [["Sr", "2g", 0, 0.5, 0.2551], ["In", "1a", 0, 0, 0], ["Al", "1b", 0.5, 0.5, 0], ["Al", "1c", 0.5, 0.5, 0.5], ["Al", "1d", 0, 0, 0.5], ["Al", "2g", 0, 0.5, 0.6298], ["Al", "2g", 0, 0.5, 0.8607]], "relaxed_in": "r²SCAN", "starting_structure": "a calculated one from the Alexandria database"}, "ground_state": {"method": "r²SCAN", "program": "our DFT code", "energy_above_hull_meV_per_atom": 24, "magnetic_order": "none"}, "notes_on_the_results": {"notes": ["Within 1.5 eV of the Fermi level the density of states, per eV and atom and averaged over about 0.1 eV, is highest (0.67) at the upper end of that range. Within 1.5 eV of the Fermi level it is lowest (0.19) at −0.10 eV."]}, "run_times": {"this_property": ["Our DFT code, r²SCAN single point with density of states, 2 runs (10 atoms, 256 k-points, 1,350-point k-mesh for the density of states): 18 to 19 s each on 16 vCPUs (AMD EPYC).", "Of these, the runs added for the analysis of the shells (methods run: r²SCAN) used 5.1 vCPU-minutes.", "Of these, the runs added for the analysis of the Fermi level (methods run: r²SCAN) used 4.8 vCPU-minutes.", "A calculation may also rest on runs that weren't added for it."]}}